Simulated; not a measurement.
{"formula": "YPd6Au2", "space_group": "P4_2/mnm", "property": "relaxed structure and formation energy", "method": {"name": "r²SCAN", "program": "dft", "known_error": "On alloys and other crystals with few anions or none in our tests, it missed measured formation enthalpies by 0.05 eV per atom and volumes by 1.5% on average. Its competing phases and elements may have used any of our builds. Put on one zero, their energies agreed within 0.13 meV per atom in nine of ten, but about one magnetic run in fifty ended in another state."}, "notes": ["A learned potential took the relaxation's first steps, and DFT finished it. No distortion of lower symmetry was looked for, except any that an order of spins or orbitals brings, so the crystal may be unstable against one.", "The values with spin–orbit coupling rest on a further run, with no atom moved. All the others leave it out.", "The hull is built from a list of measured and predicted phases of these elements, in the same method. Most of those were relaxed by a learned potential and then loosely by DFT, which in a few left the potential's cell as it was.", "In our tests the cohesive energies of 22 transition metals missed by 0.4 eV per atom on average, and a compound carries its elements' errors in proportion.", "The states at the Fermi level are averaged over about 0.1 eV.", "A label such as Pd1 counts that element's sites, in the structure's order.", "The formation energy is relative to hcp Y (ferromagnetic in r²SCAN, unlike the real metal; the moments lower that metal by about 40 meV per Y atom), fcc Pd (ferromagnetic in r²SCAN, unlike the real metal; the moments lower that metal by about 10 meV per Pd atom) and fcc Au.", "Our list of phases has no other structure of this formula, so none was compared."], "structure": {"cell": {"a": 8.464, "c": 4.145}, "sites": [["Y", "2a", 0, 0, 0], ["Pd", "4f", 0.3343, 0.3343, 0], ["Pd", "8i", 0.005, 0.3362, 0], ["Au", "4g", 0.3239, 0.6761, 0]], "relaxed_in": "r²SCAN", "before_relaxation": {"source": "a calculated one from the Alexandria database", "space_group": "P4_2/mnm", "cell": {"a": 8.533, "c": 4.197}, "sites": [["Y", "2a", 0, 0, 0], ["Pd", "4f", 0.3344, 0.3344, 0], ["Pd", "8i", 0.0051, 0.3363, 0], ["Au", "4g", 0.3242, 0.6758, 0]]}}, "values": {"formation_energy_eV_per_atom": -0.463, "energy_above_hull_meV_per_atom": 0, "cohesive_energy_eV_per_atom": 4.41, "band_gap_eV": 0.0, "states_at_fermi_level_per_eV_per_atom": 0.39, "unenhanced_sommerfeld_coefficient_mJ_per_K2_per_mol_of_atoms": 0.92, "density_g_per_cm3": 12.54, "volume_Å3_per_atom": 16.5, "magnetic_order": "none", "formation_energy_with_spin_orbit_eV_per_atom": -0.466, "band_gap_with_spin_orbit_eV": 0.0, "states_at_fermi_level_with_spin_orbit_per_eV_per_atom": 0.41, "dimensions_of_bonding": 3, "is_polar": false, "nearest_neighbours_Å": {"Pd–Pd": 2.77, "Pd–Au": 2.79, "Y–Pd": 2.85}, "neighbours": {"Y": "8 Pd (4 at 2.85 and 4 at 2.87 Å) and 4 Au at 2.96 Å [cuboctahedron]", "Pd1": "6 Pd (2 at 2.79 and 4 at 2.91 Å), 4 Au (2 at 2.81 and 2 at 2.89 Å) and 2 Y at 2.87 Å [cuboctahedron]", "Pd2": "8 Pd at 2.77 to 2.91 Å, 3 Au (1 at 2.79 and 2 at 2.87 Å) and 1 Y at 2.85 Å [cuboctahedron]", "Au": "10 Pd at 2.79 to 2.89 Å and 2 Y at 2.96 Å [cuboctahedron]"}, "lowest_mixture_of_other_formulas": [{"formula": "YPd5Au2", "space_group": "Pbam", "share_of_atoms": 0.889, "formation_energy_eV_per_atom": -0.504, "structure_is_from": "Alexandria"}, {"formula": "Pd", "share_of_atoms": 0.111}], "energy_above_that_mixture_meV_per_atom": -15}, "notes_on_the_results": {"notes": ["The relaxed crystal is itself among the listed phases, one from Alexandria.", "No lower state came from starting with parallel spins."]}, "run_times": {"relaxation_and_ground_state": ["The learned potential PET-MAD, first guess at the structure, which DFT may not use (18 atoms): 11 s on 4 vCPUs (Intel Xeon).", "r²SCAN single point, 5 runs (18 atoms): from 10 s (108 k-points, light settings) to 23 s (300 k-points) on 4 vCPUs, summing to 89 s.", "r²SCAN relaxation (18 atoms, 160 k-points, 5 steps): 8 s on 16 vCPUs (AMD EPYC).", "r²SCAN single point with band energies (18 atoms, 160 k-points, bands at 103 k-points): 22 s on 16 vCPUs (AMD EPYC).", "r²SCAN single point with density of states (18 atoms, 64 k-points, 512-point k-mesh for the density of states): 9 s on 16 vCPUs (AMD EPYC).", "r²SCAN+SOC single point with density of states (18 atoms, 64 k-points, 512-point k-mesh for the density of states): 27 s on 16 vCPUs (AMD EPYC).", "Together these used 24 vCPU-minutes."]}}